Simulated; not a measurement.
{"formula": "Pb4Zr3TiO12", "space_group": "P1", "property": "quasiparticle band gap", "method": {"name": "G₀W₀ from r²SCAN with the DFT code's correction for the incomplete basis, without phonons or spin–orbit coupling, but for the values that name the coupling", "program": "The DFT code, with the basis correction from", "known_error": "In our tests on 28 compounds of Ti, V or Cr, G₀W₀ from r²SCAN with the basis correction and the self-energy's diagonal alone missed 9 measured band gaps by 0.3 eV on average (by 6% in the median) and by 0.9 at worst, and was too wide in 7 and too narrow in 2. It lay from 0.27 eV below to 2.61 eV above the 19 measured optical gaps, which excitons can lower, and differed from them by 32% in the median. Spin–orbit coupling was included in 24 of those tests."}, "notes": ["Whether the gap is direct is left open, since the calculated cell is nearly 4 copies of a smaller one, whose bands it folds together.", "For the gap with spin–orbit coupling, each band edge is moved as the coupling moves it in r²SCAN.", "Excitons absorb light below this gap: by some tens of meV in a covalent semiconductor, by up to several tenths of an eV in an oxide, and by 1 to 4 eV where molecular ions or separate groups, such as NO₂⁻ or VO₄³⁻, hold them."], "structure": {"cell": {"a": 5.81, "b": 5.876, "c": 10.075, "alpha": 73.4, "beta": 90.15, "gamma": 60.12}, "sites": [["Pb", "1a", 0, 0, 0], ["Pb", "1a", 0.2376, 0.5019, 0.7444], ["Pb", "1a", 0.4798, 0.0087, 0.476], ["Pb", "1a", 0.7277, 0.5178, 0.2364], ["Zr", "1a", 0.1369, 0.6946, 0.3721], ["Zr", "1a", 0.6442, 0.6903, 0.8777], ["Zr", "1a", 0.892, 0.1885, 0.6255], ["Ti", "1a", 0.3901, 0.1994, 0.1219], ["O", "1a", 0.0122, 0.8871, 0.5159], ["O", "1a", 0.0321, 0.3847, 0.0228], ["O", "1a", 0.0361, 0.3901, 0.4848], ["O", "1a", 0.2971, 0.8864, 0.7402], ["O", "1a", 0.3059, 0.9024, 0.2602], ["O", "1a", 0.3111, 0.3876, 0.2541], ["O", "1a", 0.5038, 0.9061, 0.0148], ["O", "1a", 0.5144, 0.39, 0.5116], ["O", "1a", 0.5263, 0.3901, -0.0004], ["O", "1a", 0.7748, 0.9036, 0.2382], ["O", "1a", 0.8227, 0.8853, 0.7706], ["O", "1a", 0.82, 0.3858, 0.7708]], "relaxed_in": "r²SCAN", "starting_structure": "a calculated one from the Materials Project"}, "values": {"band_gap_eV": 4.34, "gap_type": null, "least_direct_gap_eV": null, "numerical_error_eV": 0.25, "quasiparticle_weight_at_valence_top": 0.77, "quasiparticle_weight_at_conduction_bottom": 0.75, "gap_between_the_same_states_in_r²SCAN_eV": 3.18, "gap_between_the_same_states_with_bare_exchange_eV": 13.5, "band_gap_with_spin_orbit_eV": 4.21}, "ground_state": {"method": "r²SCAN", "program": "dft", "energy_above_hull_meV_per_atom": 35, "band_gap_eV": 3.17, "band_gap_with_spin_orbit_eV": 3.07, "magnetic_order": "none"}, "notes_on_the_results": {"notes": ["On 18 k-points, with the screening and the empty bands cut off at 100 eV, G₀W₀'s gap is an unconverged 4.39 eV between the final edge states. Extrapolating the mesh, from 12 and 18 points, changes that by 0.00 eV. The DFT code's own correction for the incomplete basis, taken from two further runs on that finer mesh, one without it and one with it and with the program's own choice of bands and screening cutoff, changes it by −0.04 eV. An edge lies between the mesh's points, where the correction is interpolated. The numerical error is about ±0.25 eV, mostly from the basis. The basis's share of that error isn't measured for this crystal, but is taken as 40% of the correction, and at least 0.25 eV.", "The compact d levels of Ti converge very slowly with the basis in GW, so where they form a band edge, the gap rests on the DFT code's correction for that basis, and may be off by a few tenths of an eV. Its accuracy isn't established for Ti, where the error may be larger.", "As is usual, this G₀W₀ takes only the self-energy's diagonal, and linearises the quasiparticle equation. The weights Z are from the runs without the basis correction.", "The DFT code gives the quasiparticle levels and their correction for the basis, and our own scripts extrapolate them in k-points and interpolate them onto a denser mesh of k-points."]}, "run_times": {"this_property": ["G₀W₀@r²SCAN quasiparticle energies with their ground state, 2 runs (20 atoms, 727 bands, 100 eV screening cutoff): 40 s (12 k-points) and 62 s (18 k-points) on 16 vCPUs (AMD EPYC).", "r²SCAN single point with band energies, 2 runs (20 atoms, 32 k-points): 20 s (bands at 2 k-points) and 25 s (bands at 12 k-points) on 4 vCPUs (AMD EPYC).", "G₀W₀@r²SCAN quasiparticle energies without the basis correction, with their ground state (20 atoms, 18 k-points, 727 bands, 100 eV screening cutoff): 3.5 min on 4 vCPUs (Intel Xeon).", "G₀W₀@r²SCAN quasiparticle energies with the basis correction, with their ground state (20 atoms, 18 k-points, 497 bands, 101 eV screening cutoff): 4.2 min on 4 vCPUs (Intel Xeon).", "r²SCAN+SOC single point with band energies (20 atoms, 32 k-points, with a search for the band edges over many further k-points): 47 s on 16 vCPUs (AMD EPYC).", "Together these used 74 vCPU-minutes."]}}